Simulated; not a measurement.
{"case": "Sc in place of Pt at the interface of PtSi(001) on Si(001)", "method": "The results below are calculated by density functional theory, and not measured. Each follows the name of its functional. The learned potential PET-MAD relaxed 263 starting structures. From its lowest and undistorted sites, r²SCAN in our DFT code (PAW, 500 eV, Gaussian smearing of 0.1 eV) relaxed 21 to 0.02 eV/Å on a shifted 2×2 k-mesh, and gave the listed sites' values on 4×4. The slab has a dipole correction. Its two ends are held, at the distance that PET-MAD's relaxation or else the clean cell gave, unless r²SCAN's stress across it was over 0.3 GPa and so reset that. HSE06, also in our DFT code, ran on the whole cell at r²SCAN's structures. Its value is its difference from r²SCAN on 2×2, added to r²SCAN's. Taking that on 2×2 with another shift instead moves the energies and shifts that are given by up to 0.01 eV. For 1 of HSE06's sites our DFT code warned that a state with a gap or unpaired electrons might lie lower, which wasn't pursued. Band edges are the bulk crystal's in the same functional, placed in the cell by the potential at its atoms. A site has spin only where a moment is given. Nothing has spin–orbit coupling.", "check_against_measurements": "This method failed its check against measurements: r²SCAN missed 14 segregation and partition energies at silicides and germanides by 0.46 eV (root mean square), against 0.28 eV for guessing zero, though nearly all of those rest on one study each and about half weren't at equilibrium. Its shifts at the lowest site missed 22 measured changes in the effective barrier, mostly at unknown densities of dopant, by 0.26 eV, against 0.29 eV for guessing no change, and had the right sign for only 11 of the 15 that were 0.1 eV or more. No measurement tested the segregation energy from the semiconductor's interior, which site is lowest, the barriers themselves, or any value in HSE06 or at the lower density.", "numerical_checks": "In 24 cases at contacts, r²SCAN single points in VASP came within 0.08 eV of our DFT code's for one segregation energy each and any shift, and a finer k-mesh moved those by up to 0.04 eV. A longer search found no lower site for that energy but for a form of Se in Si that only a dense sheet can take. A slab thinner by a fifth moved four dopants' energies at one contact by up to 0.07 eV from the semiconductor's interior and 0.13 eV from the metal's.", "limits": "This is one ordered interface at 0 K, with one dopant atom in each cell. It has no steps, dislocations, vacancies, clusters or second phases, which can dominate a real sample, and nothing tests whether so much of the dopant would dissolve.", "interface": "Calculated figures here are r²SCAN's, unless another method is named. PtSi (MnP type, space group Pnma, with a = 5.61, b = 3.61 and c = 5.95 Å before straining) is laid with its (001) face on Si(001), and its [0 1 0] direction along the semiconductor's [1 0 0]. The semiconductor has r²SCAN's own lattice, and the contact is strained to fit it, by +0.5% along that direction and −3.0% across it. That leaves it under a mean compression of 2.9 GPa, which a relaxed film lacks. That stress raises a dopant's energy inside the contact by about 0.09 eV for each 5 Å³ that it adds, and does the opposite for one that shrinks the crystal. This orientation was picked because it fits a small cell, and needn't be the one in which a real film grows. Inside the contact, atoms have relaxed 0.07 Å (root mean square) off the strained crystal's sites. The Si ends in a plane of 8 Si, with 2 bonds between those atoms. The next plane has 2 Si, and the one over it 6 Si. The bonds from the semiconductor to the contact, up to 1.2 times the sum of the covalent radii, are 10 Si–Si of 2.32 to 2.49 Å and 2 Si–Pt of 2.44 Å. The contact lacks 1 Pt, whose site 2.6 Å over the boundary is empty. The slab has 29 Å of the semiconductor under 15 Å of the contact. The contact's far face is held on the strained crystal's sites, and is bare. Hydrogen closes every bond of the semiconductor's far face. The learned potential PET-MAD searched over where each crystal ends and how the two lie, with single atoms of Pt and Si added or removed, and r²SCAN relaxed 10 of its lowest structures. The lowest of those was taken. Short anneals with that potential then found no lower arrangement of the same atoms. The search may have missed a lower structure, and kept only abrupt ones, so any mixing or further reaction of the two crystals is left out. The structure wasn't compared with a measured one.", "definitions": "The segregation energy is that of the cell with Sc on the lowest site found at the interface, less that with it on the lowest found in one side's interior, both in place of Pt. It is negative where the dopant prefers the interface, which reaches from about 2.7 Å under the boundary to 3.6 Å over it. The boundary is the height at which Si, below, meets PtSi. The energies in sites count from that lowest site at the interface. Every cell is neutral and has one dopant, so in an interior too the dopants form a sheet. Its carriers can pass to the other side, 1 to 2 nm away, so that reference isn't a bulk crystal's at a set Fermi level. The shift is the doped cell's barrier for electrons less the clean cell's, from the electrostatic potential at the deep atoms of each side, so that it includes any band bending in the first 1 to 2 nm. The barrier for holes changes by as much the other way. A barrier lies between the Fermi level and a band edge of bulk Si, and is negative where the Fermi level is in that band. Sc was also tried in place of Si or as an interstitial, with DFT only where the potential put that near the lowest. Sites that replace different atoms are compared at the chemical potentials that the crystals Si and PtSi set.", "warnings": ["There is no value at a lower density, so how far the results are from a lone dopant's is untested.", "Some of these results are doubtful; see the notes after them."], "dopant_density_in_1e14_per_cm2": 0.84, "segregation_energy_eV": {"from the interior of PtSi": {"r2SCAN": -1.61, "HSE06": -1.69}}, "electron_barrier_shift_eV": {"r2SCAN": -0.01, "HSE06": -0.03}, "lowest_site_at_the_interface": {"relaxed_in": "r2SCAN", "place": "the fourth atomic layer of PtSi", "sort": "in place of Pt", "height_over_the_boundary_A": 2.4, "neighbours": "6 Si at 2.55 to 2.90 Å and 5 Pt at 2.74 to 3.21 Å", "replaces_atom": 211}, "barriers_eV": {"r2SCAN": {"clean": {"for electrons": 0.75, "for holes": 0.03}, "doped": {"for electrons": 0.74, "for holes": 0.04}}, "HSE06": {"clean": {"for electrons": 1.0, "for holes": 0.15}, "doped": {"for electrons": 0.97, "for holes": 0.18}}}, "over_all_sorts_of_site_in_r2SCAN": {"lowest_sort": {"at the interface": "in place of Pt", "inside Si": "as an interstitial", "inside PtSi": "in place of Si"}, "segregation_energy_eV": {"from the interior of Si": -3.91, "from the interior of PtSi": -1.48}, "electron_barrier_shift_eV": -0.01}, "sites": [{"relaxed_in": "r2SCAN", "place": "the interior of Si", "sort": "as an interstitial", "height_over_the_boundary_A": -15.6, "neighbours": "10 Si at 2.50 to 2.80 Å", "moment_muB": {"r2SCAN": 1.0}, "counts_as_the_interface": false, "energy_eV": {"r2SCAN": 3.91}, "raises_the_upper_ends_levels_against_the_lowers_by_eV": {"r2SCAN": 0.73}}, {"relaxed_in": "r2SCAN", "place": "the interface", "sort": "in place of Pt", "height_over_the_boundary_A": 0.8, "neighbours": "8 Si at 2.58 to 3.19 Å and 2 Pt at 2.67 to 3.10 Å", "replaces_atom": 225, "moved_off_that_site_A": 2.0, "counts_as_the_interface": true, "energy_eV": {"r2SCAN": 0.64}, "electron_barrier_shift_eV": {"r2SCAN": -0.11}}, {"relaxed_in": "r2SCAN", "place": "the third atomic layer of PtSi", "sort": "in place of Pt", "height_over_the_boundary_A": 1.3, "neighbours": "6 Si at 2.65 to 2.89 Å and 3 Pt at 2.93 to 3.25 Å", "replaces_atom": 222, "moved_off_that_site_A": 0.7, "counts_as_the_interface": true, "energy_eV": {"r2SCAN": 0.39}, "electron_barrier_shift_eV": {"r2SCAN": -0.16}}, {"relaxed_in": "r2SCAN", "place": "the third atomic layer of PtSi", "sort": "in place of Pt", "height_over_the_boundary_A": 1.3, "neighbours": "6 Si at 2.65 to 2.84 Å and 3 Pt at 2.91 to 3.32 Å", "replaces_atom": 229, "moved_off_that_site_A": 0.7, "counts_as_the_interface": true, "energy_eV": {"r2SCAN": 0.47}, "electron_barrier_shift_eV": {"r2SCAN": -0.15}}, {"relaxed_in": "r2SCAN", "place": "the fourth atomic layer of PtSi", "sort": "in place of Pt", "height_over_the_boundary_A": 2.4, "neighbours": "6 Si at 2.55 to 2.90 Å and 5 Pt at 2.74 to 3.21 Å", "replaces_atom": 211, "counts_as_the_interface": true, "energy_eV": {"r2SCAN": 0.0, "HSE06": 0.0}, "electron_barrier_shift_eV": {"r2SCAN": -0.01, "HSE06": -0.03}}, {"relaxed_in": "r2SCAN", "place": "the interior of PtSi", "sort": "in place of Si", "height_over_the_boundary_A": 7.4, "neighbours": "6 Pt at 2.55 to 2.79 Å and 3 Si at 2.85 to 3.15 Å", "replaces_atom": 256, "counts_as_the_interface": false, "energy_eV": {"r2SCAN": 1.51}}, {"relaxed_in": "r2SCAN", "place": "the interior of PtSi", "sort": "in place of Pt", "height_over_the_boundary_A": 7.7, "neighbours": "6 Si at 2.55 to 2.70 Å and 5 Pt at 2.71 to 3.45 Å", "replaces_atom": 276, "counts_as_the_interface": false, "energy_eV": {"r2SCAN": 1.73}}, {"relaxed_in": "r2SCAN", "place": "the interior of PtSi", "sort": "in place of Pt", "height_over_the_boundary_A": 8.7, "neighbours": "6 Si at 2.57 to 2.70 Å and 5 Pt at 2.68 to 3.37 Å", "replaces_atom": 253, "counts_as_the_interface": false, "energy_eV": {"r2SCAN": 1.61, "HSE06": 1.69}}, {"relaxed_in": "r2SCAN", "place": "the interior of PtSi", "sort": "in place of Si", "height_over_the_boundary_A": 9.0, "neighbours": "7 Pt at 2.57 to 3.42 Å and 5 Si at 2.88 to 3.35 Å", "replaces_atom": 294, "counts_as_the_interface": false, "energy_eV": {"r2SCAN": 1.48}}], "change_in_an_electrons_potential_energy": {"about": "In r²SCAN, with the dopant on that lowest site: the median over the other atoms in slices of 4 Å, against the deep atoms of Si.", "height_over_the_boundary_A": [-29, -27, -22, -18, -14, -10, -6, -2, 2, 6, 10, 14], "eV": [0.0, 0.0, 0.0, 0.0, 0.0, 0.0, -0.01, -0.02, 0.01, 0.02, 0.01, 0.01]}, "structures": {"about": "Cartesian positions in Å, both relaxed in r²SCAN. The doped one has the lowest site at the interface, and began from PET-MAD's relaxed structure. Atoms count from 1.", "cell": [[7.6993, 7.6993, 0.0], [-7.6993, 7.6993, 0.0], [0.0, 0.0, 58.7705]], "boundary_z": 37.02, "held_atoms": [1, 2, 9, 10, 17, 18, 25, 26, 33, 34, 41, 42, 49, 50, 57, 58, 65, 66, 67, 68, 69, 70, 71, 72, 73, 74, 75, 76, 77, 78, 79, 80, 245, 246, 247, 248, 258, 259, 260, 261, 271, 272, 273, 274, 284, 285, 286, 287, 297, 298, 299, 300, 310, 311, 312, 313], "clean": ["Si 7.388 7.701 7.873", "Si 0.037 1.927 9.159", "Si -5.742 5.777 10.518", "Si -5.779 7.702 11.878", "Si 3.845 11.553 13.239", "Si -3.850 5.779 14.600", "Si -1.925 1.930 15.961", "Si -1.925 3.855 17.322", "Si -0.311 3.851 7.873", "Si 0.037 5.776 9.159", "Si -5.742 9.627 10.518", "Si 1.921 3.853 11.878", "Si -3.854 7.703 13.239", "Si -3.850 9.629 14.600", "Si -1.925 5.780 15.960", "Si -1.925 7.705 17.322", "Si 3.539 11.551 7.873", "Si -3.813 5.776 9.159", "Si -1.892 1.928 10.518", "Si -1.929 3.853 11.878", "Si 7.695 7.703 13.239", "Si -0.001 1.929 14.599", "Si -5.775 5.780 15.960", "Si -5.775 7.705 17.321", "Si -4.161 7.701 7.873", "Si -3.813 9.626 9.159", "Si -1.892 5.777 10.518", "Si -1.929 7.702 11.878", "Si -0.004 3.854 13.239", "Si 0.000 5.779 14.599", "Si 1.924 1.930 15.960", "Si 1.924 3.855 17.322", "Si 3.538 3.851 7.873", "Si 3.886 5.776 9.159", "Si -1.892 9.627 10.518", "Si -1.929 11.552 11.878", "Si -0.004 7.703 13.239", "Si -0.001 9.629 14.599", "Si 1.924 5.780 15.961", "Si 1.924 7.705 17.322", "Si 3.538 7.701 7.873", "Si 3.886 9.626 9.159", "Si -1.892 13.477 10.518", "Si 5.770 7.702 11.878", "Si -0.004 11.553 13.239", "Si -0.001 13.478 14.599", "Si 1.924 9.629 15.960", "Si 1.924 11.555 17.322", "Si -0.311 7.701 7.873", "Si 0.037 9.626 9.159", "Si 1.957 5.777 10.518", "Si 1.921 7.703 11.878", "Si 3.845 3.854 13.239", "Si 3.849 5.779 14.600", "Si -1.925 9.629 15.961", "Si -1.925 11.555 17.322", "Si -0.311 11.551 7.873", "Si 0.037 13.476 9.159", "Si 1.957 9.627 10.518", "Si 1.921 11.552 11.878", "Si 3.845 7.703 13.239", "Si 3.849 9.629 14.600", "Si 5.774 5.780 15.960", "Si 5.774 7.705 17.322", "H 5.915 7.701 7.670", "H -7.444 7.701 6.500", "H 0.256 3.851 6.500", "H -1.784 3.851 7.670", "H -3.594 3.851 6.500", "H 2.065 11.551 7.670", "H -3.594 7.701 6.500", "H -5.634 7.701 7.670", "H 2.065 3.851 7.670", "H -3.594 11.551 6.500", "H 4.105 7.701 6.500", "H 2.065 7.701 7.670", "H 0.256 7.701 6.500", "H -1.784 7.701 7.670", "H 0.256 11.551 6.500", "H -1.784 11.551 7.670", "Si 0.000 0.006 18.683", "Si 0.000 1.931 20.044", "Si -5.773 5.782 21.406", "Si -5.771 7.707 22.766", "Si -3.847 3.858 24.129", "Si -3.846 5.784 25.489", "Si -1.915 1.934 26.848", "Si -1.909 3.861 28.206", "Si 0.001 15.401 29.560", "Si 0.000 3.856 18.683", "Si 0.001 5.781 20.044", "Si 1.926 1.932 21.404", "Si 1.927 3.857 22.764", "Si -3.847 7.709 24.129", "Si -3.844 9.634 25.490", "Si -1.916 5.784 26.846", "Si -1.918 7.703 28.215", "Si 0.007 3.853 29.586", "Si -3.850 3.856 18.682", "Si -3.849 5.780 20.043", "Si -1.924 1.932 21.406", "Si -1.923 3.858 22.767", "Si 0.003 0.008 24.125", "Si 0.005 1.933 25.485", "Si -5.773 5.782 26.847", "Si -5.772 7.709 28.203", "Si 3.857 11.541 29.546", "Si -3.850 7.705 18.682", "Si -3.849 9.631 20.043", "Si -1.925 5.781 21.404", "Si -1.924 7.706 22.765", "Si 0.003 3.859 24.126", "Si 0.006 5.784 25.487", "Si 1.930 1.936 26.847", "Si 1.927 3.855 28.216", "Si -3.851 7.690 29.564", "Si 3.850 3.856 18.683", "Si 3.850 5.782 20.043", "Si -1.925 9.632 21.405", "Si -1.925 11.558 22.765", "Si 0.000 7.708 24.125", "Si -0.004 9.632 25.486", "Si 1.925 5.785 26.858", "Si 1.925 7.717 28.214", "Si 3.853 3.867 29.574", "Si 3.849 7.706 18.683", "Si 3.850 9.631 20.044", "Si 5.774 5.783 21.405", "Si 5.774 7.708 22.768", "Si -0.002 11.558 24.127", "Si 0.000 13.483 25.488", "Si 1.916 9.636 26.847", "Si 1.917 11.558 28.210", "Si 3.849 7.732 29.575", "Si 0.000 7.706 18.683", "Si 0.000 9.631 20.044", "Si 1.926 5.783 21.405", "Si 1.926 7.709 22.766", "Si 3.850 3.858 24.127", "Si 3.846 5.782 25.489", "Si -1.922 9.635 26.859", "Si -1.921 11.568 28.214", "Si 0.005 7.715 29.582", "Si 0.000 11.556 18.683", "Si 0.001 13.481 20.045", "Si 1.926 9.633 21.405", "Si 1.926 11.557 22.768", "Si 3.849 7.710 24.131", "Si 3.851 9.636 25.495", "Si 5.770 5.785 26.845", "Si 5.772 7.707 28.208", "Si -0.003 11.584 29.586", "Si -0.026 1.907 30.930", "Si 1.952 13.450 32.328", "Si -5.702 7.692 33.640", "Si -3.805 3.866 35.079", "Si -3.688 5.878 36.308", "Si 0.020 5.785 30.943", "Si -5.782 9.588 32.236", "Si 1.932 3.808 33.561", "Si -3.766 7.810 35.014", "Si -3.224 9.709 36.348", "Si -3.864 5.743 30.907", "Si 5.778 9.621 32.353", "Si -1.896 3.865 33.688", "Si -7.620 7.648 34.977", "Si 0.213 1.956 36.176", "Si -3.842 9.621 30.907", "Si -1.943 5.735 32.245", "Si -1.926 7.652 33.565", "Si 0.083 3.948 34.993", "Si 0.628 5.841 36.339", "Si 3.851 5.810 30.923", "Si -1.924 9.634 32.275", "Si -1.957 11.607 33.585", "Si -0.029 7.664 34.933", "Si -0.787 9.536 36.165", "Si 3.867 9.655 30.955", "Si 5.760 5.849 32.297", "Si 5.735 7.719 33.777", "Si -0.129 11.524 35.057", "Si -0.045 13.456 36.441", "Si 0.006 9.655 30.932", "Si 1.953 5.812 32.312", "Si 1.931 7.794 33.654", "Si 3.827 3.830 34.933", "Si 3.072 5.700 36.180", "Si 0.013 13.511 30.965", "Si 1.931 9.691 32.297", "Si 1.902 11.555 33.764", "Si 3.755 7.747 35.186", "Si 3.790 9.749 36.647", "Pt 0.093 6.270 38.673", "Pt 3.129 5.503 41.977", "Pt -2.775 11.153 42.594", "Pt 1.738 3.977 39.508", "Si 2.109 6.350 39.981", "Si 3.740 4.859 38.265", "Si -4.591 10.529 41.111", "Pt -3.806 10.092 38.690", "Pt -0.753 9.310 41.949", "Pt 1.087 7.320 42.585", "Pt -2.132 7.778 39.494", "Si -1.748 10.164 39.949", "Si -0.088 8.738 38.258", "Si -0.755 6.728 41.108", "Si 6.038 9.318 37.501", "Pt -2.739 3.463 39.058", "Pt 0.606 2.972 42.001", "Pt -5.290 8.627 42.569", "Pt -0.483 1.854 39.667", "Si -0.611 4.237 40.066", "Si 1.564 1.822 38.108", "Si -7.222 8.011 41.266", "Si 2.033 13.358 37.536", "Pt -6.547 7.315 39.065", "Pt -3.389 6.690 41.875", "Pt -1.451 4.789 42.484", "Si -4.453 7.938 39.997", "Si -2.215 5.683 38.151", "Si -3.489 4.249 41.149", "Pt 2.264 8.470 38.983", "Pt 5.771 8.152 41.946", "Pt -0.234 13.695 42.609", "Pt 4.494 6.758 39.697", "Si 4.357 9.133 40.195", "Si 6.459 7.060 38.195", "Si -2.095 13.064 41.233", "Pt -1.598 12.302 38.996", "Pt 1.892 11.986 41.955", "Pt 3.638 9.868 42.587", "Pt 0.654 10.643 39.713", "Si 0.496 13.011 40.188", "Si 2.595 11.126 38.342", "Si 1.773 9.237 41.227", "Si 1.165 4.891 43.258", "Pt -0.154 6.008 44.914", "Pt 3.211 5.586 47.955", "Pt -2.737 11.175 48.561", "Pt 1.944 4.250 45.627", "Si 1.220 4.907 49.340", "Si 1.852 6.658 46.273", "Si 3.841 4.803 44.258", "Si -4.641 10.587 47.260", "Pt -0.097 6.026 50.924", "Pt 1.828 4.101 51.614", "Si 1.853 6.643 52.270", "Si 3.778 4.718 50.268", "Si -2.737 8.671 43.203", "Pt -3.993 9.844 44.934", "Pt -0.635 9.436 47.956", "Pt 1.109 7.326 48.557", "Pt -1.909 8.081 45.610", "Si -2.631 8.755 49.337", "Si -2.002 10.489 46.275", "Si -0.016 8.648 44.250", "Si -0.800 6.741 47.256", "Pt -3.946 9.876 50.924", "Pt -2.021 7.951 51.614", "Si -1.996 10.492 52.270", "Si -0.071 8.567 50.268", "Si -1.404 2.366 43.216", "Pt -2.714 3.455 44.885", "Pt 0.645 3.017 47.959", "Pt -5.308 8.605 48.561", "Pt -0.613 1.698 45.609", "Si -1.346 2.341 49.339", "Si -0.722 4.101 46.263", "Si 1.294 2.256 44.241", "Si -7.219 8.039 47.262", "Pt -2.663 3.460 50.924", "Pt -0.738 1.535 51.614", "Si -0.713 4.076 52.270", "Si 1.212 2.151 50.268", "Si -5.297 6.191 43.237", "Pt -6.585 7.283 44.915", "Pt -3.208 6.861 47.957", "Pt -1.457 4.755 48.557", "Pt -4.468 5.541 45.592", "Si -5.197 6.188 49.341", "Si -4.574 7.943 46.271", "Si -2.571 6.098 44.188", "Si -3.363 4.194 47.247", "Pt -6.513 7.309 50.924", "Pt -4.588 5.385 51.614", "Si -4.563 7.926 52.270", "Si -2.638 6.001 50.268", "Si 3.737 7.454 43.221", "Pt 2.404 8.555 44.925", "Pt 5.777 8.159 47.954", "Pt -0.178 13.740 48.551", "Pt 4.525 6.826 45.604", "Si 3.786 7.479 49.333", "Si 4.422 9.238 46.248", "Si 6.399 7.413 44.230", "Si -2.083 13.161 47.250", "Pt 2.470 8.593 50.924", "Pt 4.395 6.668 51.614", "Si 4.420 9.209 52.270", "Si 6.345 7.284 50.268", "Si -0.152 11.267 43.215", "Pt -1.460 12.380 44.933", "Pt 1.931 12.009 47.949", "Pt 3.676 9.900 48.542", "Pt 0.671 10.666 45.599", "Si -0.060 11.325 49.337", "Si 0.550 13.070 46.258", "Si 2.553 11.247 44.225", "Si 1.770 9.313 47.250", "Pt -1.380 12.442 50.924", "Pt 0.545 10.517 51.614", "Si 0.570 13.059 52.270", "Si 2.495 11.134 50.268"], "doped": ["Si 7.388 7.701 7.868", "Si 0.037 1.927 9.153", "Si -5.744 5.775 10.511", "Si -5.787 7.700 11.868", "Si 3.835 11.548 13.227", "Si -3.866 5.774 14.586", "Si -1.943 1.923 15.945", "Si -1.948 3.848 17.304", "Si -0.311 3.851 7.868", "Si 0.037 5.776 9.153", "Si -5.744 9.625 10.511", "Si 1.912 3.850 11.868", "Si -3.864 7.699 13.227", "Si -3.866 9.623 14.586", "Si -1.943 5.773 15.945", "Si -1.948 7.697 17.304", "Si 3.539 11.551 7.867", "Si -3.813 5.776 9.153", "Si -1.894 1.926 10.510", "Si -1.938 3.850 11.868", "Si 7.685 7.699 13.227", "Si -0.016 1.924 14.586", "Si -5.792 5.773 15.945", "Si -5.797 7.697 17.304", "Si -4.161 7.701 7.867", "Si -3.813 9.626 9.153", "Si -1.894 5.775 10.510", "Si -1.938 7.700 11.868", "Si -0.015 3.849 13.227", "Si -0.016 5.774 14.586", "Si 1.907 1.923 15.945", "Si 1.902 3.848 17.304", "Si 3.538 3.851 7.867", "Si 3.886 5.776 9.153", "Si -1.894 9.625 10.510", "Si -1.938 11.549 11.868", "Si -0.015 7.699 13.227", "Si -0.016 9.623 14.586", "Si 1.907 5.773 15.945", "Si 1.902 7.697 17.304", "Si 3.538 7.701 7.868", "Si 3.886 9.626 9.153", "Si -1.894 13.474 10.510", "Si 5.761 7.700 11.868", "Si -0.015 11.548 13.227", "Si -0.016 13.473 14.586", "Si 1.907 9.622 15.945", "Si 1.902 11.547 17.304", "Si -0.311 7.701 7.867", "Si 0.037 9.626 9.153", "Si 1.956 5.775 10.511", "Si 1.912 7.700 11.868", "Si 3.835 3.849 13.227", "Si 3.833 5.774 14.586", "Si -1.943 9.622 15.945", "Si -1.948 11.547 17.304", "Si -0.311 11.551 7.867", "Si 0.037 13.476 9.153", "Si 1.956 9.625 10.511", "Si 1.912 11.549 11.868", "Si 3.835 7.699 13.227", "Si 3.833 9.623 14.586", "Si 5.757 5.773 15.945", "Si 5.751 7.697 17.304", "H 5.915 7.701 7.665", "H -7.444 7.701 6.495", "H 0.256 3.851 6.495", "H -1.784 3.851 7.664", "H -3.594 3.851 6.495", "H 2.065 11.551 7.664", "H -3.594 7.701 6.494", "H -5.634 7.701 7.665", "H 2.065 3.851 7.664", "H -3.594 11.551 6.495", "H 4.105 7.701 6.495", "H 2.065 7.701 7.664", "H 0.256 7.701 6.495", "H -1.784 7.701 7.664", "H 0.256 11.551 6.495", "H -1.784 11.551 7.665", "Si -0.025 -0.003 18.663", "Si -0.030 1.921 20.023", "Si -5.805 5.770 21.383", "Si -5.809 7.695 22.742", "Si -3.887 3.844 24.101", "Si -3.889 5.769 25.460", "Si -1.969 1.916 26.815", "Si -1.970 3.842 28.170", "Si -0.052 15.384 29.522", "Si -0.025 3.846 18.664", "Si -0.029 5.771 20.023", "Si 1.894 1.920 21.381", "Si 1.889 3.844 22.740", "Si -3.885 7.694 24.101", "Si -3.887 9.619 25.460", "Si -1.963 5.769 26.816", "Si -1.971 7.687 28.184", "Si -0.054 3.823 29.536", "Si -3.874 3.847 18.663", "Si -3.879 5.771 20.023", "Si -1.956 1.921 21.383", "Si -1.960 3.845 22.743", "Si -0.036 -0.005 24.101", "Si -0.040 1.919 25.460", "Si -5.816 5.767 26.818", "Si -5.819 7.693 28.174", "Si 3.801 11.531 29.523", "Si -3.874 7.696 18.664", "Si -3.879 9.621 20.023", "Si -1.956 5.769 21.382", "Si -1.960 7.694 22.740", "Si -0.035 3.845 24.101", "Si -0.037 5.770 25.460", "Si 1.887 1.918 26.817", "Si 1.879 3.837 28.184", "Si -3.900 7.675 29.540", "Si 3.825 3.847 18.664", "Si 3.820 5.772 20.023", "Si -1.956 9.620 21.382", "Si -1.961 11.546 22.741", "Si -0.037 7.693 24.099", "Si -0.047 9.617 25.459", "Si 1.881 5.768 26.828", "Si 1.875 7.699 28.184", "Si 3.807 3.846 29.540", "Si 3.825 7.697 18.664", "Si 3.821 9.621 20.023", "Si 5.743 5.771 21.382", "Si 5.738 7.695 22.744", "Si -0.040 11.544 24.102", "Si -0.043 13.469 25.462", "Si 1.872 9.618 26.818", "Si 1.870 11.541 28.178", "Si 3.796 7.714 29.547", "Si -0.025 7.696 18.664", "Si -0.029 9.621 20.023", "Si 1.894 5.770 21.382", "Si 1.888 7.696 22.740", "Si 3.812 3.844 24.099", "Si 3.802 5.767 25.459", "Si -1.968 9.617 26.827", "Si -1.971 11.551 28.178", "Si -0.049 7.693 29.547", "Si -0.025 11.547 18.664", "Si -0.029 13.471 20.023", "Si 1.894 9.621 21.382", "Si 1.888 11.545 22.743", "Si 3.809 7.694 24.101", "Si 3.804 9.619 25.462", "Si 5.724 5.770 26.814", "Si 5.718 7.691 28.176", "Si -0.053 11.565 29.545", "Si -0.079 1.888 30.893", "Si 1.876 13.459 32.303", "Si -5.777 7.702 33.638", "Si -3.890 3.840 35.031", "Si -3.708 5.849 36.287", "Si -0.057 5.746 30.886", "Si -5.840 9.572 32.205", "Si 1.861 3.778 33.542", "Si -3.818 7.774 34.988", "Si -3.224 9.681 36.289", "Si -3.925 5.734 30.893", "Si 5.729 9.604 32.318", "Si -1.954 3.835 33.673", "Si -7.697 7.686 34.997", "Si 0.160 1.978 36.272", "Si -3.892 9.606 30.883", "Si -1.998 5.707 32.223", "Si -1.978 7.630 33.537", "Si 0.020 3.933 35.004", "Si 0.607 5.835 36.312", "Si 3.795 5.785 30.888", "Si -1.971 9.613 32.247", "Si -2.010 11.592 33.549", "Si -0.069 7.640 34.893", "Si -0.783 9.520 36.133", "Si 3.814 9.640 30.923", "Si 5.713 5.829 32.254", "Si 5.684 7.696 33.728", "Si -0.183 11.524 35.022", "Si -0.020 13.452 36.394", "Si -0.051 9.638 30.889", "Si 1.869 5.755 32.239", "Si 1.836 7.729 33.535", "Si 3.775 3.794 34.892", "Si 3.047 5.665 36.134", "Si -0.043 13.494 30.919", "Si 1.870 9.677 32.252", "Si 1.832 11.554 33.712", "Si 3.648 7.668 35.019", "Si 3.576 9.587 36.434", "Pt 0.130 6.309 38.643", "Pt 3.126 5.528 41.925", "Pt -2.773 11.181 42.578", "Pt 1.746 3.933 39.496", "Si 2.239 6.313 39.825", "Si 3.795 4.882 38.230", "Si -4.567 10.518 41.079", "Pt -3.702 10.135 38.638", "Pt -0.734 9.341 41.955", "Pt 1.103 7.343 42.607", "Pt -2.072 7.803 39.514", "Si -1.651 10.158 39.909", "Si -0.039 8.765 38.236", "Si -0.704 6.730 41.120", "Si 5.712 9.552 37.301", "Pt -2.627 3.545 39.110", "Pt 0.556 2.901 41.944", "Pt -5.226 8.662 42.606", "Sc -0.575 1.713 39.414", "Si -0.554 4.350 40.128", "Si 1.783 1.801 38.019", "Si -7.155 7.986 41.354", "Si 2.025 13.355 37.537", "Pt -6.475 7.360 39.124", "Pt -3.335 6.716 41.922", "Pt -1.408 4.814 42.561", "Si -4.378 7.928 40.035", "Si -2.210 5.721 38.124", "Si -3.450 4.320 41.171", "Pt 2.320 8.511 38.940", "Pt 5.792 8.138 41.959", "Pt -0.190 13.707 42.622", "Pt 4.601 6.853 39.652", "Si 4.342 9.209 40.215", "Si 6.574 7.033 38.170", "Si -2.065 13.093 41.222", "Pt -1.566 12.320 38.997", "Pt 1.921 11.987 41.974", "Pt 3.673 9.884 42.588", "Pt 0.723 10.668 39.712", "Si 0.563 13.020 40.177", "Si 2.714 11.120 38.319", "Si 1.805 9.218 41.217", "Si 1.165 4.879 43.217", "Pt -0.123 6.015 44.938", "Pt 3.225 5.593 47.958", "Pt -2.728 11.181 48.565", "Pt 1.964 4.255 45.621", "Si 1.228 4.912 49.340", "Si 1.873 6.668 46.277", "Si 3.851 4.819 44.240", "Si -4.631 10.597 47.263", "Pt -0.097 6.026 50.924", "Pt 1.828 4.101 51.614", "Si 1.853 6.643 52.271", "Si 3.778 4.718 50.268", "Si -2.694 8.703 43.229", "Pt -3.971 9.866 44.947", "Pt -0.624 9.444 47.958", "Pt 1.121 7.331 48.563", "Pt -1.888 8.099 45.627", "Si -2.620 8.762 49.341", "Si -1.984 10.514 46.279", "Si 0.006 8.667 44.264", "Si -0.782 6.740 47.264", "Pt -3.946 9.876 50.924", "Pt -2.021 7.951 51.614", "Si -1.996 10.492 52.271", "Si -0.071 8.567 50.268", "Si -1.412 2.367 43.215", "Pt -2.693 3.465 44.900", "Pt 0.660 3.021 47.956", "Pt -5.297 8.608 48.568", "Pt -0.601 1.698 45.599", "Si -1.338 2.344 49.340", "Si -0.701 4.108 46.273", "Si 1.301 2.283 44.231", "Si -7.206 8.050 47.265", "Pt -2.663 3.460 50.924", "Pt -0.738 1.535 51.614", "Si -0.713 4.076 52.271", "Si 1.212 2.151 50.268", "Si -5.264 6.201 43.248", "Pt -6.548 7.301 44.926", "Pt -3.190 6.870 47.961", "Pt -1.449 4.754 48.565", "Pt -4.448 5.547 45.607", "Si -5.189 6.194 49.340", "Si -4.554 7.958 46.281", "Si -2.548 6.124 44.227", "Si -3.352 4.192 47.258", "Pt -6.513 7.309 50.924", "Pt -4.588 5.385 51.614", "Si -4.563 7.926 52.271", "Si -2.638 6.001 50.268", "Si 3.721 7.457 43.206", "Pt 2.423 8.568 44.933", "Pt 5.788 8.164 47.949", "Pt -0.170 13.748 48.552", "Pt 4.534 6.830 45.601", "Si 3.798 7.484 49.337", "Si 4.432 9.246 46.253", "Si 6.418 7.409 44.240", "Si -2.075 13.170 47.250", "Pt 2.470 8.593 50.924", "Pt 4.395 6.668 51.614", "Si 4.420 9.209 52.271", "Si 6.345 7.284 50.268", "Si -0.135 11.277 43.225", "Pt -1.440 12.402 44.927", "Pt 1.939 12.014 47.951", "Pt 3.684 9.901 48.552", "Pt 0.688 10.682 45.609", "Si -0.052 11.334 49.337", "Si 0.568 13.088 46.260", "Si 2.575 11.252 44.238", "Si 1.780 9.320 47.256", "Pt -1.380 12.442 50.924", "Pt 0.545 10.517 51.614", "Si 0.570 13.059 52.271", "Si 2.495 11.134 50.268"]}, "notes_on_the_results": {"warnings": ["In r²SCAN the Fermi level of the clean and doped cells lies at or past a band edge of Si. Carriers then limit the shift, which depends on the method's gap and the slab's thickness.", "Inside PtSi, r²SCAN puts Sc 0.13 eV lower in place of Si, so the main value from there isn't counted from its lowest site."]}, "run_times": ["r²SCAN relaxation in our DFT code, 22 runs (313 to 314 atoms): 548 to 1,660 s each on 16 vCPUs (AMD EPYC, Intel Xeon).", "search of the dopant's sites with the learned potential PET-MAD (313 atoms): 2,858 s on 16 vCPUs (AMD EPYC).", "r²SCAN single point in our DFT code, 8 runs (2 to 313 atoms): 3 to 389 s each on 16 vCPUs (AMD EPYC).", "r²SCAN single point in our DFT code, 10 runs (313 to 314 atoms): 399 to 713 s each on 32 vCPUs (AMD EPYC, Intel Xeon).", "r²SCAN relaxation in our DFT code (314 atoms): 697 s on 32 vCPUs (AMD EPYC).", "run in our DFT code that needed a larger machine (314 atoms): 2,039 s on 60 vCPUs (Intel Xeon).", "r²SCAN single point in our DFT code (314 atoms): 2,336 s on 60 vCPUs (Intel Xeon).", "HSE06 single point in our DFT code, 6 runs (313 atoms): 331 to 548 s each on 60 vCPUs (AMD EPYC, Intel Xeon).", "r²SCAN band edges of a bulk crystal in our DFT code, 2 runs (2 atoms): 5 s each on 16 vCPUs (AMD EPYC).", "HSE06 band edges of a bulk crystal in our DFT code (2 atoms): 7 s on 16 vCPUs (AMD EPYC)."]}